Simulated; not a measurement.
{"material": "amorphous Hf₅₅Zr₄₅ oxide", "family": "optical oxide films and glasses", "design": {"base": "Zr", "second": "Hf", "second_percent": 55, "third": null, "third_percent": 0, "fourth": null, "fourth_percent": 0}, "nominal_atomic_percent": {"Hf": 18.33, "O": 66.67, "Zr": 15.0}, "method": "One cell of this glass, which learned potentials quenched from the melt and DFT then relaxed. One cell's values scatter about the glass's. Springs kept the hot anions from pairing. So fast a quench leaves more disorder than a real glass has, and the composition may really crystallise or unmix. VASP then calculated the cells in r²SCAN+rVV10 at one k-point, without spin. A cell counts as relaxed if no force is over 0.15 eV/Å. A learned potential proposes how the ions follow a strain or a field, and directions in which it slides are pinned. That can leave one cell's modulus a fifth too high. The moduli are Voigt's averages, an upper bound. Neighbours are counted within 1.32 times the cation's usual distance to its three nearest anions, and their means are over the cations. The mean bond length averages each kind of bond's median. The formation energy is from the elements' crystals and molecules, whose runs had their own cutoff and k-meshes, with no correction. The electrons' responses are plain r²SCAN's. The spectrum is of independent electrons on a finer mesh, with the empty bands raised by HSE06's shift. Tauc's line is fitted where α is 30,000 to 200,000 per cm, and no gap is given where it ends well below the cells' lowest transitions. The index is at 633 nm, from ε∞ in a finite field, with that spectrum's dispersion.", "check_against_measurements": {"summary": "Against measurements on dense films and bulk glasses of oxides and oxynitrides, this method's mean error, and its root-mean-square error in a change, were: density 1% low and 5% (45 cases); Young's modulus 18% low and 21% (29 cases); index 1% high and 3% (34 cases); dielectric constant κ 3% low and 37% (76 cases); Tauc gap 13% low and 23% (31 cases, and 1 with no value). Over amorphous materials of all sorts, they were 1% high and 2% for 50 bond lengths, and 1% high and 13% for 53 coordination numbers. No formation energy or thermal conductivity was compared.", "properties": {"density": {"bar": "met", "least_change_taken_as_resolved": "12%"}, "Young's modulus": {"bar": "missed, with an error in a change of 21% (23% among films), against a bar of 11% and 64% for predicting no change", "least_change_taken_as_resolved": "26%"}, "refractive index": {"bar": "missed, with an error in a change of 4.1% among films, against a bar of 3.5% and 19% for predicting no change", "least_change_taken_as_resolved": "7%"}, "dielectric constant κ": {"bar": "missed, with an error in a change of 37% (45% among films), against a bar of 15% and 90% for predicting no change", "least_change_taken_as_resolved": "57%"}, "Tauc gap": {"bar": "missed, with an error in a change of 23%, against a bar of 9% and 39% for predicting no change", "least_change_taken_as_resolved": "26%"}, "mean bond length": {"bar": "missed, with an error in a change of 2.7% among films, against a bar of 2% and 22% for predicting no change", "least_change_taken_as_resolved": "4%"}, "mean coordination number": {"bar": "missed, with an error in a change of 13% (15% among films), against a bar of 10% and 69% for predicting no change", "least_change_taken_as_resolved": "17%"}}}, "known_limit": "In the comparison with measurements, five of nine films with much La or Zr had a calculated κ of 1.6 to 1.8 times the measured one, though two of LaLuO₃ had a third too little. So a rise in κ that comes from adding either may not be real.", "atoms_in_the_cell": {"Hf": 18, "O": 66, "Zr": 15}, "density_g_per_cm3": 7.691, "youngs_modulus_gpa": 166.844, "mean_coordination": 6.455, "mean_bond_length_angstrom": 2.116, "formation_energy_ev_per_atom": -3.72, "static_dielectric_constant": 20.843, "refractive_index": 2.139, "tauc_gap_ev": 5.39, "bulk_modulus_gpa": 147.703, "shear_modulus_gpa": 63.597, "electronic_dielectric_constant": 4.433, "hse06_gap_between_levels_at_gamma_ev": 5.358, "failures": [], "structure_from_the_learned_potential": {"cubic_cell_side_angstrom": 10.69, "positions_angstrom": {"Hf": [[4.914, 9.981, 1.93], [9.966, 8.575, 10.57], [7.891, 1.154, 1.083], [5.619, 1.278, 6.409], [5.968, 5.085, 5.651], [4.47, 5.346, 8.847], [2.174, 10.389, 7.375], [10.032, 1.2, 6.779], [8.49, 4.791, 2.524], [8.24, 2.889, 4.991], [10.059, 8.641, 6.758], [2.885, 5.724, 3.903], [7.839, 10.255, 4.605], [6.146, 3.868, 0.419], [10.481, 5.353, 10.004], [2.119, 6.755, 7.142], [0.422, 1.549, 10.065], [7.8, 3.159, 8.389]], "O": [[9.605, 9.187, 8.679], [2.017, 4.114, 2.601], [5.52, 6.69, 9.953], [5.99, 0.732, 8.32], [7.365, 3.06, 1.8], [9.252, 1.527, 8.756], [5.737, 6.164, 7.34], [8.57, 10.215, 6.749], [1.706, 4.576, 5.232], [10.091, 3.211, 6.068], [1.426, 6.817, 2.876], [3.003, 5.408, 10.652], [3.277, 9.977, 5.796], [1.337, 8.539, 7.674], [1.036, 9.691, 3.531], [5.379, 3.363, 6.745], [0.33, 7.072, 5.732], [3.729, 1.0, 2.552], [8.239, 6.831, 2.949], [0.766, 7.134, 10.574], [9.249, 4.445, 8.638], [9.285, 1.06, 4.878], [3.105, 4.826, 7.452], [0.454, 10.299, 0.21], [6.907, 4.158, 4.039], [6.155, 0.865, 2.131], [5.917, 8.425, 1.047], [3.722, 9.272, 3.437], [3.384, 8.707, 0.691], [5.129, 10.591, 10.638], [5.765, 6.829, 4.564], [0.867, 3.584, 10.311], [4.216, 1.729, 4.914], [3.481, 10.004, 8.838], [4.409, 3.365, 9.843], [4.61, 3.51, 1.703], [1.703, 1.941, 5.338], [0.442, 10.316, 6.195], [3.493, 7.212, 8.574], [6.647, 8.665, 8.721], [6.62, 4.659, 9.209], [8.259, 10.161, 10.629], [6.06, 9.998, 5.854], [3.229, 7.068, 5.421], [9.782, 5.384, 4.285], [6.727, 1.52, 4.564], [8.566, 0.025, 2.688], [4.08, 6.457, 2.414], [7.698, 1.919, 6.805], [0.999, 1.218, 8.129], [9.827, 5.023, 1.153], [2.49, 1.628, 10.573], [9.812, 1.67, 0.935], [9.433, 3.112, 3.347], [8.882, 6.862, 10.014], [10.004, 8.557, 1.896], [1.086, 1.505, 2.891], [7.095, 2.274, 10.121], [4.263, 4.333, 4.627], [6.799, 5.48, 1.388], [8.708, 6.965, 7.136], [6.267, 9.136, 3.478], [7.847, 4.486, 6.421], [0.578, 5.738, 7.985], [9.168, 8.724, 4.78], [3.622, 1.538, 7.436]], "Zr": [[7.324, 6.713, 8.708], [3.185, 3.236, 6.13], [4.215, 1.203, 9.436], [10.173, 7.391, 3.623], [10.552, 10.639, 2.228], [4.756, 8.643, 5.003], [2.465, 0.311, 4.038], [9.873, 5.355, 6.484], [7.78, 10.378, 8.684], [0.661, 3.201, 3.974], [6.255, 7.108, 2.498], [2.469, 7.048, 1.11], [5.248, 2.32, 3.233], [4.754, 8.593, 9.797], [2.713, 3.532, 0.716]]}}, "structure_relaxed_by_dft": {"cubic_cell_side_angstrom": 10.677, "positions_angstrom": {"Hf": [[4.892, 9.973, 1.939], [9.952, 8.566, 10.549], [7.867, 1.155, 1.087], [5.597, 1.259, 6.403], [5.954, 5.074, 5.643], [4.455, 5.338, 8.859], [2.178, 10.37, 7.378], [10.048, 1.204, 6.753], [8.486, 4.79, 2.52], [8.214, 2.872, 4.979], [10.06, 8.634, 6.738], [2.872, 5.715, 3.897], [7.834, 10.24, 4.601], [6.14, 3.864, 0.425], [10.468, 5.358, 9.97], [2.127, 6.747, 7.135], [0.408, 1.552, 10.05], [7.776, 3.148, 8.364]], "O": [[9.608, 9.192, 8.657], [2.014, 4.099, 2.608], [5.534, 6.676, 9.946], [5.988, 0.753, 8.318], [7.365, 3.06, 1.801], [9.254, 1.559, 8.735], [5.727, 6.155, 7.327], [8.589, 10.217, 6.728], [1.689, 4.575, 5.233], [10.07, 3.207, 6.053], [1.422, 6.799, 2.864], [2.999, 5.405, 10.636], [3.308, 9.978, 5.809], [1.337, 8.525, 7.673], [1.027, 9.648, 3.524], [5.384, 3.348, 6.727], [0.352, 7.067, 5.717], [3.71, 0.989, 2.562], [8.239, 6.83, 2.943], [0.766, 7.133, 10.548], [9.197, 4.479, 8.626], [9.295, 1.054, 4.854], [3.112, 4.824, 7.443], [0.456, 10.292, 0.209], [6.879, 4.138, 4.025], [6.13, 0.88, 2.123], [5.901, 8.415, 1.05], [3.703, 9.247, 3.447], [3.383, 8.713, 0.697], [5.135, 10.583, 10.636], [5.776, 6.818, 4.558], [0.852, 3.583, 10.287], [4.195, 1.732, 4.914], [3.497, 9.99, 8.829], [4.396, 3.364, 9.842], [4.601, 3.503, 1.704], [1.678, 1.927, 5.366], [0.472, 10.301, 6.166], [3.498, 7.209, 8.573], [6.646, 8.65, 8.703], [6.593, 4.646, 9.193], [8.254, 10.157, 10.6], [6.075, 9.978, 5.873], [3.24, 7.053, 5.421], [9.765, 5.383, 4.277], [6.715, 1.499, 4.554], [8.534, 0.021, 2.681], [4.066, 6.451, 2.412], [7.685, 1.901, 6.788], [1.003, 1.199, 8.128], [9.816, 5.024, 1.14], [2.479, 1.629, 10.568], [9.797, 1.658, 0.942], [9.413, 3.114, 3.348], [8.875, 6.867, 9.993], [9.976, 8.556, 1.883], [1.083, 1.49, 2.903], [7.083, 2.277, 10.111], [4.246, 4.33, 4.627], [6.798, 5.476, 1.385], [8.714, 6.964, 7.119], [6.247, 9.141, 3.481], [7.83, 4.472, 6.403], [0.585, 5.724, 7.97], [9.162, 8.721, 4.773], [3.614, 1.541, 7.44]], "Zr": [[7.315, 6.676, 8.685], [3.168, 3.225, 6.136], [4.218, 1.204, 9.437], [10.179, 7.396, 3.612], [10.527, 10.626, 2.223], [4.761, 8.627, 5.008], [2.452, 0.283, 4.046], [9.867, 5.348, 6.461], [7.778, 10.357, 8.653], [0.651, 3.183, 3.983], [6.257, 7.096, 2.494], [2.466, 7.052, 1.104], [5.239, 2.329, 3.241], [4.765, 8.585, 9.786], [2.699, 3.522, 0.717]]}}, "run_times": ["melt and quench on the learned potential PET-MAD-S 1.6, 6 runs (99 to 102 atoms): 3,356 to 3,917 s each on 4 vCPUs (Intel Xeon).", "r²SCAN+rVV10 relaxation in VASP, 6 runs (99 to 102 atoms): 248 to 521 s each on 16 vCPUs (AMD EPYC, Intel Xeon).", "r²SCAN response to a field in VASP, 4 runs (99 to 102 atoms): 916 to 1,158 s each on 16 vCPUs (Intel Xeon).", "r²SCAN+rVV10 force constants in VASP, 4 runs (99 to 102 atoms): 535 to 755 s each on 16 vCPUs (AMD EPYC, Intel Xeon).", "r²SCAN+rVV10 elastic constants in VASP, 5 runs (99 to 102 atoms): 975 to 1,605 s each on 16 vCPUs (AMD EPYC, Intel Xeon).", "HSE06 levels in VASP, 4 runs (99 to 102 atoms): 173 to 360 s each on 16 vCPUs (AMD EPYC, Intel Xeon).", "r²SCAN optical spectrum in VASP, 4 runs (99 to 102 atoms): 589 to 939 s each on 16 vCPUs (AMD EPYC, Intel Xeon).", "r²SCAN+rVV10 elastic constants in VASP, with no result: 1,509 s on 16 vCPUs (AMD EPYC)."]}